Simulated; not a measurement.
{"formula": "Yb2Cu2Al", "space_group": "Immm", "property": "plasma frequency and Fermi velocity", "method": {"name": "r²SCAN", "program": "The DFT code and BoltzTraP2 26.3.1", "known_error": "In our tests on 28 metals, its plasma frequencies missed the measured ones by 13% in the median and were mostly too high, most of all in the magnets Fe and FeSn, at 1.7 and 2.6 times the measured."}, "notes": ["BoltzTraP2 interpolated the bands from 908 irreducible k-points. The sums over the Fermi surface are at 300 K, without spin–orbit coupling. The plasma frequency is Drude's, unscreened. All electrons are taken to have one mean free path λ, which isn't calculated. Correlations that make electrons heavier are left out.", "The remaining notes are on the crystal's structure and ground state.", "r²SCAN binds trivalent Yb too weakly, by about 0.6 eV for each Yb atom beyond its usual error, and divalent YbCl₂ by 0.4, in our tests against measurement. It also puts Yb's filled 4f levels too high, which narrows the gap of a compound of divalent Yb or closes it."], "caution": "The crystal's structure or ground state is in some doubt; see the notes after the results.", "values": {"plasma_frequency_eV": 3.49, "rms_fermi_velocity_1e5_m_per_s": 3.29, "resistivity_times_mean_free_path_1e-16_ohm_m2": 14.3, "lowest_plasma_frequency_eV": 3.12, "highest_plasma_frequency_eV": 4.01, "resistivity_times_mean_free_path_along_best_axis_1e-16_ohm_m2": 11.5, "resistivity_times_mean_free_path_along_worst_axis_1e-16_ohm_m2": 17.1}, "structure": {"cell": {"a": 4.219, "b": 5.43, "c": 8.583}, "sites": [["Yb", "4i", 0, 0, 0.299], ["Cu", "4g", 0, 0.2673, 0], ["Al", "2b", 0, 0.5, 0.5]], "relaxed_in": "r²SCAN", "starting_structure": "a calculated one from the Alexandria database"}, "ground_state": {"method": "r²SCAN", "program": "dft", "energy_above_hull_meV_per_atom": 0, "magnetic_order": "none"}, "notes_on_the_results": {"notes": ["The plasma frequency is 4.01 eV along a, 3.27 along c and 3.12 along b, with a root mean square of 3.49. On their own k-mesh, these sums have 0.85 states per eV and atom at the Fermi level.", "The resistivity times λ is 11.5 × 10⁻¹⁶ Ω m² along a, 15.5 along c and 17.1 along b, with a harmonic mean of 14.3.", "The remaining notes are on the crystal's structure and ground state.", "Spin–orbit coupling takes the ground state's density of states at the Fermi level from 0.85 to 1.90 per eV per atom. So large a change may come from a sharp peak, and is then unreliable."]}, "run_times": {"this_property": ["r²SCAN single point with band energies, 4 runs (5 atoms, 480 k-points): from 8 s (bands at 130 k-points) to 13 s (bands at 320 k-points) on 4 vCPUs (AMD EPYC), summing to 45 s.", "r²SCAN single point with band energies (5 atoms, 480 k-points, bands at 908 k-points): 13 s on 16 vCPUs (Intel Xeon).", "BoltzTraP2, band interpolation and Boltzmann transport, 3 runs (5 atoms, 18 bands): from 14 s (130 irreducible k-points) to 19 s (908 irreducible k-points) on 4 vCPUs (Intel Xeon), summing to 49 s.", "Together these used 9.7 vCPU-minutes."]}}